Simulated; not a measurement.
{"formula": "MgZnSnO4", "space_group": "Imma", "property": "infrared spectrum", "method": {"name": "r²SCAN, from the harmonic vibrations at Γ and the Born charges", "program": "dft", "known_error": "In our tests of r²SCAN on 200 measured infrared and Raman lines of 41 crystals, half of the frequencies were within 1.6% and nine in ten within 7%, soft ones worst, but no intensity was compared with a measurement."}, "notes": ["By symmetry, the optical modes are 5Ag + 2B1g + 4B2g + 4B3g, seen in Raman spectra alone; 8B1u + 6B2u + 6B3u, seen in infrared spectra alone; and 4Au, seen in neither.", "Only a few kinds of bond are examined in naming a mode's motion, so it may also stretch others.", "The lines are at their harmonic, transverse frequencies. Stability away from Γ wasn't calculated. Intensities are areas, averaged over directions and for a mole of the formula as it's written. A relative one has the largest as 100, and is null where symmetry forbids the line. Brackets give the direction of the field that is absorbed. Only the main shares of the kinetic energy are given.", "The values leave out spin–orbit coupling.", "The remaining notes are on the crystal's structure and ground state.", "The gap in r²SCAN is typically 20 to 30% too narrow, by our tests."], "values": {"infrared_active_lines": 20, "strongest_line_cm-1": 421, "its_intensity_km_per_mol": 1206, "total_intensity_km_per_mol": 4104, "highest_polar_longitudinal_frequency_cm-1": 695, "lines": [{"frequency_cm-1": 116, "symmetry": "Au", "relative_intensity": null, "raman_active": false, "kinetic_energy": "Sn 84%"}, {"frequency_cm-1": 125, "symmetry": "B2u (∥ b)", "relative_intensity": 0, "raman_active": false, "kinetic_energy": "Sn 74%"}, {"frequency_cm-1": 154, "symmetry": "B3u (∥ a)", "relative_intensity": 0, "raman_active": false, "kinetic_energy": "Mg 60%, O 21%, Sn 19%"}, {"frequency_cm-1": 161, "symmetry": "B2u (∥ b)", "relative_intensity": 0, "raman_active": false, "kinetic_energy": "Zn 52%, Sn 39%"}, {"frequency_cm-1": 166, "symmetry": "B3g", "relative_intensity": null, "raman_active": true, "kinetic_energy": "Zn 90%"}, {"frequency_cm-1": 167, "symmetry": "Ag", "relative_intensity": null, "raman_active": true, "kinetic_energy": "Zn 92%"}, {"frequency_cm-1": 167, "symmetry": "B2g", "relative_intensity": null, "raman_active": true, "kinetic_energy": "Zn 96%"}, {"frequency_cm-1": 171, "symmetry": "B1u (∥ c)", "relative_intensity": 3, "raman_active": false, "kinetic_energy": "Zn 58%, Sn 27%"}, {"frequency_cm-1": 171, "symmetry": "B3u (∥ a)", "relative_intensity": 9, "raman_active": false, "kinetic_energy": "Zn 70%"}, {"frequency_cm-1": 259, "symmetry": "B1u (∥ c)", "relative_intensity": 0, "raman_active": false, "kinetic_energy": "Sn 62%, Mg 29%"}, {"frequency_cm-1": 293, "symmetry": "Au", "relative_intensity": null, "raman_active": false, "kinetic_energy": "Mg 76%"}, {"frequency_cm-1": 310, "symmetry": "B1g", "relative_intensity": null, "raman_active": true, "kinetic_energy": "O 100%"}, {"frequency_cm-1": 320, "symmetry": "B2g", "relative_intensity": null, "raman_active": true, "kinetic_energy": "O 97%"}, {"frequency_cm-1": 340, "symmetry": "B1u (∥ c)", "relative_intensity": 9, "raman_active": false, "kinetic_energy": "Mg 42%, Sn 29%, O 17%"}, {"frequency_cm-1": 355, "symmetry": "Ag", "relative_intensity": null, "raman_active": true, "kinetic_energy": "O 93%"}, {"frequency_cm-1": 361, "symmetry": "B2u (∥ b)", "relative_intensity": 19, "raman_active": false, "kinetic_energy": "Mg 32%, O 26%, Sn 21%"}, {"frequency_cm-1": 365, "symmetry": "B3u (∥ a)", "relative_intensity": 0, "raman_active": false, "kinetic_energy": "Mg 47%, O 35%"}, {"frequency_cm-1": 386, "symmetry": "B3u (∥ a)", "relative_intensity": 8, "raman_active": false, "kinetic_energy": "O 80%, Mg 19%"}, {"frequency_cm-1": 397, "symmetry": "B3g", "relative_intensity": null, "raman_active": true, "kinetic_energy": "O 95%"}, {"frequency_cm-1": 410, "symmetry": "B1u (∥ c)", "relative_intensity": 63, "raman_active": false, "kinetic_energy": "O 67%, Mg 25%"}, {"frequency_cm-1": 410, "symmetry": "Au", "relative_intensity": null, "raman_active": false, "kinetic_energy": "O 82%, Mg 16%"}, {"frequency_cm-1": 412, "symmetry": "B1g", "relative_intensity": null, "raman_active": true, "kinetic_energy": "O 100%", "motion": "stretches Sn–O"}, {"frequency_cm-1": 414, "symmetry": "B3u (∥ a)", "relative_intensity": 54, "raman_active": false, "kinetic_energy": "Mg 50%, O 47%"}, {"frequency_cm-1": 421, "symmetry": "B2u (∥ b)", "relative_intensity": 100, "raman_active": false, "kinetic_energy": "O 55%, Mg 40%"}, {"frequency_cm-1": 438, "symmetry": "B2g", "relative_intensity": null, "raman_active": true, "kinetic_energy": "O 99%", "motion": "stretches Sn–O and Zn–O"}, {"frequency_cm-1": 444, "symmetry": "B3g", "relative_intensity": null, "raman_active": true, "kinetic_energy": "O 96%", "motion": "stretches Sn–O and Zn–O"}, {"frequency_cm-1": 475, "symmetry": "B2u (∥ b)", "relative_intensity": 1, "raman_active": false, "kinetic_energy": "O 91%", "motion": "stretches Sn–O"}, {"frequency_cm-1": 476, "symmetry": "B1u (∥ c)", "relative_intensity": 3, "raman_active": false, "kinetic_energy": "Mg 76%, Sn 17%"}, {"frequency_cm-1": 477, "symmetry": "Ag", "relative_intensity": null, "raman_active": true, "kinetic_energy": "O 99%", "motion": "stretches Sn–O and Zn–O"}, {"frequency_cm-1": 500, "symmetry": "B1u (∥ c)", "relative_intensity": 1, "raman_active": false, "kinetic_energy": "O 83%"}, {"frequency_cm-1": 507, "symmetry": "B3u (∥ a)", "relative_intensity": 30, "raman_active": false, "kinetic_energy": "O 79%", "motion": "stretches Sn–O and Zn–O"}, {"frequency_cm-1": 511, "symmetry": "B2g", "relative_intensity": null, "raman_active": true, "kinetic_energy": "O 100%"}, {"frequency_cm-1": 523, "symmetry": "Au", "relative_intensity": null, "raman_active": false, "kinetic_energy": "O 98%", "motion": "stretches Sn–O"}, {"frequency_cm-1": 549, "symmetry": "Ag", "relative_intensity": null, "raman_active": true, "kinetic_energy": "O 100%"}, {"frequency_cm-1": 561, "symmetry": "B1u (∥ c)", "relative_intensity": 26, "raman_active": false, "kinetic_energy": "O 92%", "motion": "stretches Sn–O"}, {"frequency_cm-1": 577, "symmetry": "B2u (∥ b)", "relative_intensity": 4, "raman_active": false, "kinetic_energy": "O 85%", "motion": "stretches Sn–O"}, {"frequency_cm-1": 616, "symmetry": "B3g", "relative_intensity": null, "raman_active": true, "kinetic_energy": "O 100%", "motion": "stretches Sn–O"}, {"frequency_cm-1": 638, "symmetry": "B1u (∥ c)", "relative_intensity": 6, "raman_active": false, "kinetic_energy": "O 96%", "motion": "stretches Zn–O and Sn–O"}, {"frequency_cm-1": 654, "symmetry": "Ag", "relative_intensity": null, "raman_active": true, "kinetic_energy": "O 100%", "motion": "stretches Zn–O and Sn–O"}]}, "structure": {"cell": {"a": 6.007, "b": 6.22, "c": 8.587}, "sites": [["Mg", "4c", 0.25, 0.25, 0.25], ["Zn", "4e", 0, 0.25, 0.6409], ["Sn", "4a", 0, 0, 0], ["O", "8h", 0, 0.0193, 0.2363], ["O", "8i", 0.2337, 0.25, 0.0043]], "relaxed_in": "r²SCAN", "starting_structure": "a calculated one from the Alexandria database"}, "ground_state": {"method": "r²SCAN", "program": "dft", "energy_above_hull_meV_per_atom": 0, "magnetic_order": "none"}, "notes_on_the_results": {"notes": ["The Born charges, as means over directions and each element's atoms, are 2.02 for Mg, 2.25 for Zn, 3.74 for Sn and −2.00 for O. A line's dipole needn't follow from the mean Born charges, since their principal values run from 1.58 to 2.41 for Mg and from −2.38 to −1.56 for O."]}, "run_times": {"this_property": ["r²SCAN DFPT Γ-point phonons, permittivity and Born charges with their ground state (14 atoms, 5×5×5 k-mesh, further k-points of its own for the field's response): 5 s on one H100 GPU."]}}